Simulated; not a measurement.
{"formula": "CuInCr4S8", "space_group": "F-43m", "property": "altermagnetism and spin splitting", "method": {"name": "r²SCAN", "program": "dft", "known_error": "Its classing of a given order agreed with a second analysis for all 137 antiferromagnets in our tests, so it is as sure as the calculated order and structure."}, "notes": ["The remaining notes are on the crystal's structure and ground state.", "r²SCAN can choose the wrong magnetic order, or give one to a crystal that really has none."], "caution": "The crystal's structure or ground state is in some doubt; see the notes after the results.", "values": {"is_altermagnet": false, "largest_spin_moment_within_a_sphere_μB": 2.7, "best_other_order_less_best_altermagnet_meV_per_magnetic_atom": -27}, "measured": ["Measured: ordered moment 2.54 μB (A-site ordered spinel (breathing pyrochlore), for Cr, 2 K, powder neutron diffraction)."], "structure": {"cell": {"a": 10.073}, "sites": [["Cu", "4a", 0, 0, 0], ["In", "4c", 0.25, 0.25, 0.25], ["Cr", "16e", 0.6304, 0.6304, 0.6304], ["S", "16e", 0.3897, 0.3897, 0.3897], ["S", "16e", 0.8676, 0.8676, 0.8676]], "relaxed_in": "r²SCAN", "starting_structure": "a calculated one from the Materials Cloud three-dimensional crystals database, as copied in the data set Massive Atomic Diversity"}, "ground_state": {"method": "r²SCAN", "program": "dft", "energy_above_hull_meV_per_atom": 0, "magnetic_order": "antiferromagnetic"}, "notes_on_the_results": {"notes": ["In the calculated order, spins are opposed in 2/3 of the Cr–Cr pairs at 3.41 Å and in none at 3.71 Å. The real crystal's pattern can be another.", "It isn't an altermagnet, since a translation takes one spin's atoms to the other's, which makes the two spins' bands the same at every k-point. Of the orders that were searched, the best altermagnet lies 27 meV per Cr higher. That compares the best order of each sort on the structure and k-points of the search's rougher runs, and so leaves out what each gains by relaxing.", "The remaining notes are on the crystal's structure and ground state.", "In its magnetic order, a distortion strains the crystal by up to 0.3% and shifts atoms by up to 0.01 Å, which is averaged out in the structure that is given.", "Without a U, the gap in r²SCAN of a compound with moments on an open d shell can be several times too narrow."]}}